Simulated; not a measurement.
{"material": "amorphous SiO₂/largely crystalline HfO₂ with an oxide layer of 75% Sc and 25% In", "family": "dipole layers between amorphous silica and largely crystalline hafnia", "design": {"dopant": "Sc", "codopant": "In", "share": 25}, "added_cations_1e14_per_cm2": {"In": 1.81, "Sc": 5.44}, "method": "Learned potentials made this structure. NEP89 quenched the two films, and PET-MAD relaxed them, and then, with every mass set to 25 u, melted the middle of the stack at 5000 K, held it at 3200 K for 4.5 ps, cooled it to 1400 K in 9 ps and then to 100 K, and relaxed it. r²SCAN at 500 eV (PAW, Γ point, dipole correction) then relaxed it for up to 12 steps, towards 0.12 eV/Å. Atoms tagged 0 stayed where the potentials put them, and those tagged 2 moved as one body. The undoped stacks' and crystalline oxides' values were calculated beforehand in the DFT code, with the same PAW files. A threshold shift is the vacuum step of a blank, which is the same stack with a layer of HfO₂, less this stack's.", "check_against_measurements": "This method missed its check: for six elements, differences between mean shifts were 0.32 V off, where 0.25 was allowed and predicting no change gives 0.44. That supports a large change's direction, and not its size. The other quantities are unchecked. No measured shift was compared for In. Measured with Sc alone, in other stacks: −0.05 V for a whole film of its oxide, with fixed charge taken out (Adachi et al., ECS Transactions 11(4), 157, 2007).", "limits": "There is no silicon channel, gate metal or fixed charge, and the layer was put at the interface by hand. The potentials have no explicit long-range electrostatics. PET-MAD's energies favour large dipoles more than r²SCAN's do, so it probably exaggerates differences between layers. The slab's free faces can set its gap. The melt's height is fixed by an assumed volume for each oxide, which the added thickness mostly repeats.", "note": "This is one small glass. Its step scatters from glass to glass by 0.6 to 1.2 V, depending on the layer, so only the mean of many is a prediction. A state's shares are as the DFT code divides it among the atoms, and another division would give other shares.", "zero_of_the_shifts": "The blank only adds HfO₂ to HfO₂, which should shift nothing, yet its vacuum step lies 0.26 ± 0.05 V from that of the stack with no layer, for an unknown cause. So the zero of these shifts is unsure by about that much, and those from the blank were mostly more negative than the measured ones. This layer's mean shift is negative from the blank and positive from the stack with no layer, so the calculation doesn't show which way it moves a threshold.", "threshold_shift_of_all_cells_V": {"mean": -0.006, "standard_error": 0.071, "cells": 124, "mean_from_the_stack_with_no_layer": 0.261}, "r2SCAN": {"vacuum_step_hafnia_less_silica_eV": -1.589, "slab_gap_eV": 3.076, "highest_filled_state_shares": {"Si": 0.0, "O": 0.95, "Hf": 0.04, "Sc": 0.0, "In": 0.0}, "lowest_empty_state_shares": {"Si": 0.05, "O": 0.5, "Hf": 0.0, "Sc": 0.0, "In": 0.44}, "threshold_shift_V": -0.813, "largest_force_left_eV_per_angstrom": 0.103, "dopants": {"In": {"effective_coordination_number": 3.66, "oxygen_bond_angstrom": 2.066, "share_of_its_oxygens_on_Si": 0.88, "share_of_its_oxygens_on_Hf": 0.12}, "Sc": {"effective_coordination_number": 5.39, "oxygen_bond_angstrom": 2.114, "share_of_its_oxygens_on_Si": 0.4, "share_of_its_oxygens_on_Hf": 0.68}}, "Si_O_Si_bridges": 40, "oxygens_on_one_Si": 16, "O_O_bonds": 0}, "structure_from_the_learned_potentials": {"cell_angstrom": [10.5, 10.5, 28.0], "elements": "Si O O O O O Si Si Si O O Si O O O O Si O Si O O Si Si O O O Si O O Si O O Si Si O Si O Si O O Si Si Si O O O O O Si O O O O O O O O O Si O O O Si O Si O Si O O O Si O Hf Hf Hf O O O O O O O O O O O O Hf Hf Hf O O Hf Hf Hf O Hf Hf O Hf Hf O O O O O Hf O O O Hf Hf O Hf O O O Hf O Hf O O O O O O O O Hf O O O O O O Hf Hf Hf O Hf O O O O Sc O O O O O O Sc Sc O Sc In Sc In Sc O O O O O", "tags": "11100010111010010101100000010100011110001100100101010010101101101001010122221122211221111112112221212121112211112111221221111222221221212221112211111111111111111111", "positions_angstrom": [[0.254, 7.569, 11.883], [8.775, 5.249, 9.706], [5.689, 9.235, 9.89], [1.648, 9.165, 5.396], [3.771, 7.743, 5.018], [7.476, 1.032, 5.659], [7.134, 4.916, 14.382], [8.667, 5.42, 8.072], [4.514, 8.59, 15.193], [6.368, 5.47, 13.022], [6.749, 3.46, 14.905], [5.131, 8.196, 5.805], [2.637, 2.417, 15.009], [7.151, 5.95, 7.952], [3.136, 3.356, 6.961], [9.562, 8.464, 11.194], [9.757, 3.975, 6.05], [0.514, 7.633, 13.479], [4.71, 3.02, 6.933], [5.843, 3.829, 10.779], [1.825, 4.345, 9.139], [0.182, 9.459, 6.012], [2.316, 7.725, 5.714], [6.136, 0.165, 7.681], [9.752, 8.157, 5.675], [8.655, 4.036, 7.238], [6.038, 0.501, 6.122], [3.872, 2.101, 10.783], [9.465, 2.635, 5.245], [2.846, 8.871, 10.634], [4.958, 1.707, 5.995], [1.26, 6.576, 5.295], [10.224, 6.617, 5.86], [5.514, 8.818, 11.434], [3.753, 5.474, 12.9], [5.268, 2.52, 10.058], [7.4, 0.683, 14.531], [5.891, 5.716, 6.963], [1.317, 1.88, 8.263], [0.708, 3.971, 6.767], [6.56, 10.441, 9.23], [5.024, 6.439, 12.887], [0.189, 0.71, 8.422], [9.818, 6.382, 7.431], [8.731, 0.255, 12.108], [0.458, 9.828, 7.588], [9.933, 0.17, 5.296], [6.308, 1.27, 10.119], [9.016, 1.282, 6.012], [1.285, 2.266, 11.283], [6.062, 6.858, 5.789], [10.365, 0.32, 9.966], [9.345, 1.273, 7.633], [4.539, 5.926, 7.855], [3.484, 7.771, 9.621], [2.402, 7.455, 7.325], [2.451, 0.662, 12.707], [9.585, 5.311, 5.122], [2.561, 1.21, 11.198], [3.957, 8.98, 11.813], [4.741, 8.423, 7.376], [5.684, 7.112, 11.455], [7.752, 10.14, 13.317], [5.104, 2.772, 8.478], [9.184, 9.996, 10.73], [5.697, 9.625, 5.299], [1.774, 3.389, 7.832], [1.551, 8.107, 11.127], [5.662, 4.224, 6.364], [4.971, 7.695, 13.866], [3.788, 7.325, 8.131], [8.062, 9.932, 9.554], [4.651, 4.466, 22.542], [8.152, 9.718, 22.56], [6.401, 1.802, 21.445], [8.151, 0.686, 21.168], [2.909, 7.347, 19.332], [4.586, 1.688, 17.212], [6.403, 8.424, 22.929], [4.652, 3.213, 20.957], [8.155, 8.468, 20.975], [1.179, 1.763, 17.35], [1.232, 4.039, 13.246], [6.399, 5.613, 22.975], [6.398, 0.367, 22.981], [4.687, 7.378, 17.422], [6.42, 1.993, 19.387], [3.004, 6.135, 17.195], [4.661, 8.705, 18.901], [6.174, 5.973, 17.607], [9.618, 4.379, 18.784], [4.651, 0.686, 21.16], [10.127, 5.868, 17.487], [1.021, 3.124, 18.83], [4.651, 9.72, 22.557], [1.151, 0.687, 21.161], [1.151, 4.467, 22.547], [8.185, 2.945, 18.833], [4.654, 8.465, 20.974], [2.972, 4.408, 14.506], [8.15, 4.466, 22.546], [4.015, 10.143, 15.305], [2.901, 0.37, 22.978], [6.387, 9.695, 18.46], [6.368, 7.209, 19.337], [1.196, 7.384, 17.329], [2.903, 7.056, 21.454], [9.898, 3.174, 22.921], [9.9, 1.903, 19.346], [10.075, 9.743, 18.657], [4.77, 3.035, 18.733], [1.291, 8.664, 18.878], [9.904, 8.426, 22.931], [8.246, 8.576, 18.752], [6.745, 4.14, 18.053], [1.148, 9.983, 16.08], [8.152, 5.941, 21.162], [9.9, 1.804, 21.449], [3.141, 7.77, 15.59], [9.903, 7.057, 21.456], [2.903, 5.614, 22.975], [2.992, 9.807, 18.31], [1.497, 4.883, 17.962], [9.971, 7.253, 19.282], [2.901, 2.4, 19.323], [2.902, 3.174, 22.913], [1.147, 3.214, 20.963], [9.902, 0.369, 22.982], [2.901, 1.803, 21.444], [8.151, 3.214, 20.96], [8.635, 4.682, 13.757], [9.901, 5.614, 22.975], [1.153, 5.939, 21.161], [8.291, 1.788, 17.04], [1.152, 8.464, 20.974], [8.648, 2.778, 15.298], [1.151, 9.721, 22.556], [6.402, 7.056, 21.454], [6.4, 3.172, 22.914], [2.89, 0.876, 16.466], [1.661, 5.608, 15.368], [4.361, 4.977, 18.374], [4.653, 5.939, 21.157], [2.901, 8.426, 22.927], [6.649, 0.145, 16.496], [6.888, 6.052, 15.52], [0.039, 5.95, 11.747], [10.119, 1.62, 14.721], [2.557, 10.403, 10.16], [6.434, 9.65, 12.427], [6.047, 8.817, 15.793], [10.445, 5.553, 14.142], [10.112, 0.446, 16.99], [9.645, 4.306, 16.113], [1.15, 8.121, 15.354], [1.128, 4.326, 11.042], [1.2, 1.944, 13.546], [7.097, 5.355, 10.845], [8.007, 7.884, 15.57], [8.106, 6.915, 17.566], [8.397, 9.53, 16.801], [8.384, 8.786, 13.903], [4.182, 5.1, 15.871], [9.847, 6.931, 15.628]]}, "structure_after_r2SCAN": {"cell_angstrom": [10.5, 10.5, 28.0], "elements": "Si O O O O O Si Si Si O O Si O O O O Si O Si O O Si Si O O O Si O O Si O O Si Si O Si O Si O O Si Si Si O O O O O Si O O O O O O O O O Si O O O Si O Si O Si O O O Si O Hf Hf Hf O O O O O O O O O O O O Hf Hf Hf O O Hf Hf Hf O Hf Hf O Hf Hf O O O O O Hf O O O Hf Hf O Hf O O O Hf O Hf O O O O O O O O Hf O O O O O O Hf Hf Hf O Hf O O O O Sc O O O O O O Sc Sc O Sc In Sc In Sc O O O O O", "tags": "11100010111010010101100000010100011110001100100101010010101101101001010122221122211221111112112221212121112211112111221221111222221221212221112211111111111111111111", "positions_angstrom": [[0.384, 7.593, 11.768], [8.877, 5.25, 9.678], [5.705, 9.35, 9.936], [1.648, 9.165, 5.396], [3.771, 7.743, 5.018], [7.476, 1.032, 5.659], [7.438, 4.89, 14.255], [8.667, 5.42, 8.072], [4.88, 8.609, 15.07], [6.57, 5.412, 12.944], [7.094, 3.44, 14.816], [5.131, 8.196, 5.805], [3.006, 2.373, 14.827], [7.151, 5.95, 7.952], [3.136, 3.356, 6.961], [9.598, 8.395, 11.126], [9.757, 3.975, 6.05], [0.758, 7.684, 13.336], [4.71, 3.02, 6.933], [5.996, 3.875, 10.702], [1.885, 4.364, 9.105], [0.182, 9.459, 6.012], [2.316, 7.725, 5.714], [6.136, 0.165, 7.681], [9.752, 8.157, 5.675], [8.655, 4.036, 7.238], [6.038, 0.501, 6.122], [4.108, 2.068, 10.828], [9.465, 2.635, 5.245], [2.98, 8.866, 10.605], [4.958, 1.707, 5.995], [1.26, 6.576, 5.295], [10.224, 6.617, 5.86], [5.61, 8.842, 11.457], [3.962, 5.524, 12.739], [5.437, 2.545, 10.027], [7.696, 0.707, 14.465], [5.891, 5.716, 6.963], [1.317, 1.88, 8.263], [0.708, 3.971, 6.767], [6.642, 10.461, 9.206], [5.265, 6.432, 12.81], [0.189, 0.71, 8.422], [9.818, 6.382, 7.431], [8.805, 0.243, 12.001], [0.458, 9.828, 7.588], [9.933, 0.17, 5.296], [6.537, 1.346, 10.029], [9.016, 1.282, 6.012], [1.522, 2.216, 11.211], [6.062, 6.858, 5.789], [10.432, 0.292, 9.957], [9.345, 1.273, 7.633], [4.539, 5.926, 7.855], [3.586, 7.708, 9.644], [2.402, 7.455, 7.325], [2.646, 0.542, 12.595], [9.585, 5.311, 5.122], [2.786, 1.161, 11.118], [4.038, 8.842, 11.843], [4.741, 8.423, 7.376], [5.917, 7.152, 11.407], [7.886, 10.144, 13.242], [5.104, 2.772, 8.478], [9.246, 9.93, 10.662], [5.697, 9.625, 5.299], [1.774, 3.389, 7.832], [1.564, 8.262, 10.939], [5.662, 4.224, 6.364], [5.356, 7.655, 13.813], [3.788, 7.325, 8.131], [8.12, 9.848, 9.483], [5.174, 4.351, 22.317], [8.674, 9.603, 22.335], [6.924, 1.686, 21.22], [8.674, 0.571, 20.942], [3.411, 7.248, 19.098], [5.152, 1.508, 16.987], [6.926, 8.309, 22.704], [5.175, 3.098, 20.732], [8.678, 8.352, 20.749], [1.636, 1.723, 17.128], [1.448, 3.985, 13.14], [6.922, 5.498, 22.749], [6.921, 0.252, 22.756], [5.204, 7.259, 17.209], [6.938, 1.879, 19.162], [3.468, 6.08, 16.993], [5.173, 8.591, 18.687], [6.67, 5.88, 17.47], [10.142, 4.293, 18.567], [5.174, 0.57, 20.935], [10.594, 5.812, 17.278], [1.525, 3.056, 18.61], [5.174, 9.605, 22.332], [1.674, 0.572, 20.935], [1.674, 4.352, 22.322], [8.697, 2.879, 18.645], [5.176, 8.35, 20.748], [3.242, 4.379, 14.308], [8.673, 4.35, 22.32], [4.268, 10.111, 14.993], [3.424, 0.255, 22.753], [6.894, 9.61, 18.364], [6.839, 7.096, 19.151], [1.638, 7.304, 17.14], [3.426, 6.94, 21.229], [10.421, 3.059, 22.695], [10.408, 1.806, 19.11], [10.57, 9.653, 18.492], [5.291, 2.92, 18.508], [1.795, 8.595, 18.659], [10.427, 8.311, 22.705], [8.768, 8.518, 18.571], [7.247, 4.039, 17.865], [1.578, 9.911, 15.969], [8.675, 5.826, 20.937], [10.423, 1.689, 21.224], [3.552, 7.743, 15.515], [10.426, 6.942, 21.23], [3.426, 5.499, 22.75], [3.503, 9.712, 18.098], [1.984, 4.792, 17.705], [10.478, 7.149, 19.079], [3.421, 2.288, 19.062], [3.425, 3.059, 22.687], [1.67, 3.098, 20.738], [10.425, 0.254, 22.756], [3.424, 1.688, 21.218], [8.674, 3.099, 20.735], [8.903, 4.688, 13.555], [10.424, 5.499, 22.75], [1.676, 5.823, 20.936], [8.732, 1.744, 16.867], [1.675, 8.349, 20.748], [8.993, 2.725, 15.116], [1.674, 9.606, 22.331], [6.925, 6.941, 21.228], [6.923, 3.057, 22.689], [3.335, 0.82, 16.27], [1.984, 5.642, 15.152], [4.859, 4.848, 18.12], [5.176, 5.824, 20.931], [3.424, 8.311, 22.702], [7.06, 0.204, 16.469], [7.271, 6.039, 15.39], [0.248, 5.963, 11.672], [10.447, 1.499, 14.618], [2.828, 10.391, 10.058], [6.484, 9.732, 12.449], [6.371, 8.924, 15.712], [10.72, 5.571, 13.984], [10.547, 0.407, 16.83], [10.025, 4.266, 15.875], [1.561, 8.065, 15.176], [1.302, 4.286, 11.008], [1.501, 1.873, 13.454], [7.257, 5.387, 10.832], [8.361, 7.895, 15.439], [8.578, 6.864, 17.406], [8.837, 9.503, 16.654], [8.521, 8.756, 13.733], [4.513, 5.021, 15.604], [10.214, 6.937, 15.478]]}, "run_times": ["melt and quench of 2 cells with the learned potential PET-MAD, 64 runs (164 atoms): 2,433 to 5,319 s each on 4 vCPUs (AMD EPYC, Intel Xeon).", "r²SCAN relaxation, 126 runs (164 atoms): 102 to 1,076 s each on 16 vCPUs (AMD EPYC, Intel Xeon).", "HSE06 single point, 4 runs (164 atoms): 652 to 1,494 s each on 16 vCPUs (AMD EPYC, Intel Xeon)."]}